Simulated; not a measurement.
{"formula": "MgVF5", "space_group": "C2/c", "property": "magnetic ground state among collinear orders", "method": {"name": "r²SCAN+U (U = 1 eV on V)", "program": "dft", "known_error": "On oxides and halides with a U in our tests, it told rightly whether a magnet has a net moment or is an antiferromagnet in 158 of 184, missed measured ordered moments by 0.3 μB on average, and gave an order to 10 of 11 that really have none. Its competing phases and elements may have used any of our builds. Put on one zero, their energies agreed within 0.13 meV per atom in nine of ten, but about one magnetic run in fifty ended in another state."}, "notes": ["The moments are spins alone, and a site's is that within a sphere whose radius is about 0.4 of its atom's shortest bond.", "In our tests on five chlorides and bromides, the gap in r²SCAN with a U was up to 1.5 eV too narrow. We have tested no fluoride, whose gap may be several eV too narrow."], "caution": "Some of these results are doubtful; see the notes after them.", "values": {"magnetic_order": "antiferromagnetic", "kind_of_order_is_decided_in_this_method": true, "net_moment_μB_per_formula_unit": 0.0, "site_moments_μB": {"V": [1.51, -1.51]}, "list_of_orders": [{"order": "spins opposed in all of the V–V pairs at 3.71 Å, none at 5.20 Å and all at 5.23 Å", "energy_meV_per_magnetic_atom": -0.9}, {"order": "the ground state's order (spins opposed in all of the V–V pairs at 3.71 Å, all at 5.20 Å and none at 5.23 Å)", "energy_meV_per_magnetic_atom": -0.8}, {"order": "spins opposed in all of the V–V pairs at 3.71 Å, half at 5.20 Å and half at 5.23 Å", "energy_meV_per_magnetic_atom": -0.7}, {"order": "spins opposed in half of the V–V pairs at 3.71 Å, half at 5.20 Å and none at 5.23 Å", "energy_meV_per_magnetic_atom": -0.4}, {"order": "parallel spins", "energy_meV_per_magnetic_atom": 0}]}, "structure": {"cell": {"a": 8.49, "b": 6.101, "c": 7.415, "beta": 116.45}, "sites": [["Mg", "4e", 0, 0.4689, 0.25], ["V", "4a", 0, 0, 0], ["F", "4e", 0, 0.1285, 0.25], ["F", "8f", 0.021, 0.3039, 0.9511], ["F", "8f", 0.2474, 0.035, 0.6355]], "relaxed_in": "r²SCAN+U (U = 1 eV on V)", "starting_structure": "a calculated one from the Materials Project"}, "ground_state": {"method": "r²SCAN+U", "program": "dft", "energy_above_hull_meV_per_atom": 36}, "notes_on_the_results": {"notes": ["By their coarse meshes of k-points, the list's energies can be several meV off.", "The lowest orders that were compared lie within 1 meV per magnetic atom of each other, so in this method the crystal would order only below about 10 K, if at all, unless other pairs of spins couple more strongly.", "In a separate calculation of its elastic constants at 0 K, a strain lowered the structure's energy, so it came out mechanically unstable. These values are for it undistorted.", "Spins are opposed in all of the V–V pairs at 3.71 Å and in all at 5.20 Å. The spins form alternating (001) layers, 3.3 Å apart.", "This is the lowest state found from nine collinear starts. The list's distances and energies, per V, are from rougher runs with fewer k-points, on the structure relaxed from parallel spins. With the full k-points, and relaxed only where that promised a gain, this state lies 0.9 meV per V below parallel spins. Relaxing this order promised next to no gain, so its structure is the one to which the parallel start relaxed. The list leaves out further states, from −0.3 up.", "The electrons with a U may settle in several states, and this is the lowest that a search found in this cell."]}}